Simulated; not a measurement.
{"pair": "Rb–Rh", "atomic_numbers": [37, 45], "series": ["Short-range repulsion between Rb and another atom", "Short-range repulsion between Rh and another atom"], "about": "The energy of two neutral atoms as they're pushed together, over that of the separate atoms in the same method. It sets how an ion scatters and slows in plasma etching, sputtering and implantation. Each value is that of the lowest electronic state found with the nuclei at rest. A real collision can be too fast to stay in that state, and can eject electrons, and in a solid the neighbours change the last few eV.", "method": "All-electron calculations in PySCF, spin-unrestricted, with scalar relativity (spin-free X2C), Gaussian nuclei, density fitting and no spin–orbit coupling. The basis is Dyall's uncontracted all-electron triple-zeta one, to which we added even-tempered diffuse functions, and d and f functions in its gaps. It has no counterpoise correction. Of the functionals, r²SCAN is the main one, and only ωB97M-V has a term for dispersion.", "search": "At each distance r²SCAN searched the spins and the numbers of filled σ, π, δ and φ orbitals, in the like double-zeta basis, with real orbitals and the symmetry C2v. It moved one electron at a time, tried the neighbouring distances' configurations and orbitals, and tried opposite spins on the two atoms. The other methods ranked up to twelve of its configurations within 2 eV of its lowest, in that basis. Its own lowest few and each of theirs were then run in the triple-zeta basis, where each method gives its lowest. They all start from r²SCAN's orbitals, so they can miss a state that it puts higher or lacks, as where Hartree–Fock would part the two spins further, or slide into another of the same symmetry. No solution's stability was tested, so one may be a saddle point, and too high. For each free atom, up to eight within 2 eV were run in every method. A d-block atom was also run from every high-spin filling of its s and d orbitals, and of their hybrids. Under about 100 eV, Hartree–Fock then made a like search of its own for the pair, and gives the lower of its two results. MP2 and CCSD(T) weren't run on that search's states.", "correlated_methods": "CCSD(T) is unrestricted MP2 in the triple-zeta basis, plus the difference between CCSD(T) and MP2 in the double-zeta one, without its highest empty orbitals. For the pair it's the lowest over the configurations that are lowest in r²SCAN, ωB97M-V or MP2. A run with an amplitude over 0.6 has broken down, and isn't counted, for the pair or for an atom. CCSD(T) also needs the same Hartree–Fock determinant in both bases. So under 100 eV it isn't given where a jump in the difference between their MP2 correlation energies suggests otherwise, as at about 0.2% of points. MP2 and CCSD(T) correlate the outer 36 of the 82 electrons, and are given only at distances where a gap still lies between those and the rest. In MP2 tests of four heavy pairs that freeze shallow shells, that raised the repulsion by up to 4% at 20 to 110 eV, and by up to 16% at a few eV.", "formulas": "ZBL, Kr–C and Molière aren't calculations of this pair. They're the general screened Coulomb formulas that simulators of sputtering and implantation use, with the last two on Firsov's screening length, as in SDTrimSP's manual (Mutzke et al., report IPP 2019-02).", "numerical_checks": "A sample of 89 pairs was searched again, about twice as widely. Atoms with open d shells are the hardest to search, and there is one such atom in 39 of those pairs, and two in 14. Of the sample's 1845 distances, the second search was over 0.05 eV lower at 5 (at worst by 0.08 eV, for Mg–La at 2.2 Å, or 4% of its energy of 2.11 eV), and the first at 4 (at worst by 0.12 eV, for Br–Zr at 2 Å, or 7.1% of its energy of -1.67 eV). At 24 test geometries of 12 pairs, a much finer grid, exact integrals on the same density, and dropping fewer nearly dependent functions each moved r²SCAN's repulsion by at most 0.004 eV, and at most 0.7%.", "lab_check": "This sort of pair hasn't been checked against measurements, which we have only for pairs of noble gases. Pairs of noble gases missed our check against 26 curves of 14 pairs, which were fitted to the scattering of fast beams between 1954 and 1974, and mostly come from one review (Leonas, Sov. Phys. Usp. 15, 266 (1973)). At the middles of those curves, from 0.4 to 78 eV, r²SCAN's closest approach is off by a mean 5.4% (the mark was 5%, the signed mean is +3.7% and the worst 13%), CCSD(T)'s by 5.4% and the ZBL formula's by 9.7%. In its changes between pairs, of a mean 0.61 Å, r²SCAN is off by 21% (the mark was a third), with the right sign in 219 of the 222 over 0.1 Å.", "doubts": ["Some of these results are doubtful; see the notes after them."], "free_atoms_in_r²SCAN": {"Rb": {"spin": 1, "highest_filled_level_eV": -2.49}, "Rh": {"spin": 3, "highest_filled_level_eV": -4.94, "spin_in_other_methods": {"LDA": 1, "MP2": 1}}}, "energies_eV": [{"distance_Å": 0.3, "r²SCAN": 10081.5, "LDA": 10055.0, "PBE0": 10075.1, "ωB97M-V": 10080.9, "Hartree–Fock": 10095.9, "ZBL": 10297.3, "Kr–C": 9867.4, "Molière": 10439.0}, {"distance_Å": 0.35, "r²SCAN": 6804.6, "LDA": 6783.5, "PBE0": 6799.9, "ωB97M-V": 6804.8, "Hartree–Fock": 6816.3, "ZBL": 6905.8, "Kr–C": 6615.7, "Molière": 7317.1}, {"distance_Å": 0.4, "r²SCAN": 4834.9, "LDA": 4817.5, "PBE0": 4832.3, "ωB97M-V": 4835.9, "Hartree–Fock": 4849.8, "ZBL": 4793.1, "Kr–C": 4579.3, "Molière": 5290.1}, {"distance_Å": 0.45, "r²SCAN": 3415.3, "LDA": 3402.1, "PBE0": 3412.7, "ωB97M-V": 3415.5, "Hartree–Fock": 3422.4, "MP2": 3416.5, "CCSD(T)": 3417.9, "ZBL": 3419.3, "Kr–C": 3252.3, "Molière": 3909.9}, {"distance_Å": 0.5, "r²SCAN": 2443.6, "LDA": 2432.8, "PBE0": 2441.8, "ωB97M-V": 2443.9, "Hartree–Fock": 2449.6, "MP2": 2443.6, "CCSD(T)": 2444.9, "ZBL": 2494.5, "Kr–C": 2359.6, "Molière": 2937.1}, {"distance_Å": 0.6, "r²SCAN": 1359.4, "LDA": 1351.0, "PBE0": 1358.6, "ωB97M-V": 1360.1, "Hartree–Fock": 1365.7, "MP2": 1359.3, "CCSD(T)": 1360.4, "ZBL": 1398.8, "Kr–C": 1307.5, "Molière": 1715.3}, {"distance_Å": 0.7, "r²SCAN": 815.8, "LDA": 808.8, "PBE0": 815.4, "ωB97M-V": 816.6, "Hartree–Fock": 823.1, "MP2": 814.8, "CCSD(T)": 816.9, "ZBL": 826.7, "Kr–C": 763.7, "Molière": 1033.9}, {"distance_Å": 0.8, "r²SCAN": 502.3, "LDA": 496.4, "PBE0": 502.0, "ωB97M-V": 503.0, "Hartree–Fock": 509.8, "MP2": 501.4, "CCSD(T)": 503.4, "ZBL": 508.0, "Kr–C": 463.8, "Molière": 636.9}, {"distance_Å": 0.9, "r²SCAN": 306.9, "LDA": 302.2, "PBE0": 306.8, "ωB97M-V": 307.6, "Hartree–Fock": 313.5, "MP2": 305.8, "CCSD(T)": 307.7, "ZBL": 321.8, "Kr–C": 289.8, "Molière": 398.8}, {"distance_Å": 1.0, "r²SCAN": 187.2, "LDA": 183.4, "PBE0": 187.2, "ωB97M-V": 187.8, "Hartree–Fock": 193.1, "MP2": 186.0, "CCSD(T)": 187.9, "ZBL": 209.1, "Kr–C": 185.1, "Molière": 252.8}, {"distance_Å": 1.1, "r²SCAN": 115.5, "LDA": 112.2, "PBE0": 115.5, "ωB97M-V": 116.0, "Hartree–Fock": 121.0, "MP2": 114.2, "CCSD(T)": 115.9, "ZBL": 138.8, "Kr–C": 120.1, "Molière": 161.9}, {"distance_Å": 1.2, "r²SCAN": 71.92, "LDA": 69.0, "PBE0": 71.95, "ωB97M-V": 72.35, "Hartree–Fock": 77.23, "MP2": 70.65, "CCSD(T)": 72.36, "ZBL": 94.01, "Kr–C": 78.93, "Molière": 104.6}, {"distance_Å": 1.3, "r²SCAN": 44.87, "LDA": 42.2, "PBE0": 44.92, "ωB97M-V": 45.22, "Hartree–Fock": 50.04, "MP2": 43.56, "CCSD(T)": 45.27, "ZBL": 64.79, "Kr–C": 52.38, "Molière": 68.01}, {"distance_Å": 1.4, "r²SCAN": 27.71, "LDA": 25.22, "PBE0": 27.76, "ωB97M-V": 27.98, "Hartree–Fock": 32.74, "MP2": 26.34, "CCSD(T)": 28.05, "ZBL": 45.37, "Kr–C": 35.03, "Molière": 44.49}, {"distance_Å": 1.5, "r²SCAN": 16.69, "LDA": 14.36, "PBE0": 16.75, "ωB97M-V": 16.89, "Hartree–Fock": 21.58, "MP2": 15.28, "CCSD(T)": 16.98, "ZBL": 32.25, "Kr–C": 23.58, "Molière": 29.26}, {"distance_Å": 1.6, "r²SCAN": 9.642, "LDA": 7.454, "PBE0": 9.718, "ωB97M-V": 9.774, "Hartree–Fock": 14.39, "MP2": 8.194, "CCSD(T)": 9.871, "ZBL": 23.23, "Kr–C": 15.95, "Molière": 19.32}, {"distance_Å": 1.8, "r²SCAN": 2.479, "LDA": 0.525, "PBE0": 2.588, "ωB97M-V": 2.49, "Hartree–Fock": 6.966, "MP2": 1.002, "CCSD(T)": 2.611, "ZBL": 12.49, "Kr–C": 7.397, "Molière": 8.526}, {"distance_Å": 2.0, "r²SCAN": 0.015, "LDA": -1.764, "PBE0": 0.146, "ωB97M-V": -0.081, "Hartree–Fock": 3.794, "MP2": -1.477, "CCSD(T)": 0.057, "ZBL": 6.984, "Kr–C": 3.476, "Molière": 3.809}, {"distance_Å": 2.2, "r²SCAN": -0.564, "LDA": -2.182, "PBE0": -0.414, "ωB97M-V": -0.722, "Hartree–Fock": 2.294, "MP2": -0.637, "CCSD(T)": -0.344, "ZBL": 4.028, "Kr–C": 1.651, "Molière": 1.719}], "closest_approach": {"about": "The turning point of a head-on collision with that energy in the centre-of-mass frame, by interpolating each method's energies.", "values": [{"energy_eV": 1, "distance_Å": {"r²SCAN": 1.887, "LDA": 1.776, "PBE0": 1.896, "ωB97M-V": 1.885, "MP2": 1.8, "CCSD(T)": 1.886, "ZBL": 2.744, "Kr–C": 2.336, "Molière": 2.337}, "formulas'_errors_in_%_of_r²SCAN's_distance": {"ZBL": 45.4, "Kr–C": 23.8, "Molière": 23.9}, "of_the_methods_but_Hartree–Fock": {"spread_in_%_of_r²SCAN's_distance": 6.4, "against_ZBL": "all stop the atoms closer together"}}, {"energy_eV": 3, "distance_Å": {"r²SCAN": 1.776, "LDA": 1.702, "PBE0": 1.781, "ωB97M-V": 1.777, "Hartree–Fock": 2.089, "MP2": 1.721, "CCSD(T)": 1.783, "ZBL": 2.311, "Kr–C": 2.039, "Molière": 2.06}, "formulas'_errors_in_%_of_r²SCAN's_distance": {"ZBL": 30.1, "Kr–C": 14.8, "Molière": 16.0}, "of_the_methods_but_Hartree–Fock": {"spread_in_%_of_r²SCAN's_distance": 4.5, "against_ZBL": "all stop the atoms closer together"}}, {"energy_eV": 10, "distance_Å": {"r²SCAN": 1.594, "LDA": 1.558, "PBE0": 1.595, "ωB97M-V": 1.596, "Hartree–Fock": 1.696, "MP2": 1.57, "CCSD(T)": 1.598, "ZBL": 1.875, "Kr–C": 1.721, "Molière": 1.761}, "formulas'_errors_in_%_of_r²SCAN's_distance": {"ZBL": 17.7, "Kr–C": 8.0, "Molière": 10.5}, "of_the_methods_but_Hartree–Fock": {"spread_in_%_of_r²SCAN's_distance": 2.5, "against_ZBL": "all stop the atoms closer together"}}, {"energy_eV": 30, "distance_Å": {"r²SCAN": 1.384, "LDA": 1.367, "PBE0": 1.384, "ωB97M-V": 1.386, "Hartree–Fock": 1.421, "MP2": 1.375, "CCSD(T)": 1.386, "ZBL": 1.522, "Kr–C": 1.439, "Molière": 1.494}, "formulas'_errors_in_%_of_r²SCAN's_distance": {"ZBL": 10.0, "Kr–C": 4.0, "Molière": 8.0}, "of_the_methods_but_Hartree–Fock": {"spread_in_%_of_r²SCAN's_distance": 1.4, "against_ZBL": "all stop the atoms closer together"}}, {"energy_eV": 100, "distance_Å": {"r²SCAN": 1.13, "LDA": 1.124, "PBE0": 1.13, "ωB97M-V": 1.131, "Hartree–Fock": 1.142, "MP2": 1.128, "CCSD(T)": 1.131, "ZBL": 1.184, "Kr–C": 1.143, "Molière": 1.21}, "formulas'_errors_in_%_of_r²SCAN's_distance": {"ZBL": 4.7, "Kr–C": 1.2, "Molière": 7.1}, "of_the_methods_but_Hartree–Fock": {"spread_in_%_of_r²SCAN's_distance": 0.7, "against_ZBL": "all stop the atoms closer together"}}, {"energy_eV": 300, "distance_Å": {"r²SCAN": 0.905, "LDA": 0.901, "PBE0": 0.905, "ωB97M-V": 0.905, "Hartree–Fock": 0.909, "MP2": 0.904, "CCSD(T)": 0.905, "ZBL": 0.916, "Kr–C": 0.892, "Molière": 0.962}, "formulas'_errors_in_%_of_r²SCAN's_distance": {"ZBL": 1.2, "Kr–C": -1.3, "Molière": 6.4}, "of_the_methods_but_Hartree–Fock": {"spread_in_%_of_r²SCAN's_distance": 0.4, "against_ZBL": "all stop the atoms closer together"}}, {"energy_eV": 1000, "distance_Å": {"r²SCAN": 0.659, "LDA": 0.658, "PBE0": 0.659, "ωB97M-V": 0.659, "Hartree–Fock": 0.661, "MP2": 0.659, "CCSD(T)": 0.659, "ZBL": 0.663, "Kr–C": 0.649, "Molière": 0.707}, "formulas'_errors_in_%_of_r²SCAN's_distance": {"ZBL": 0.6, "Kr–C": -1.6, "Molière": 7.2}, "of_the_methods_but_Hartree–Fock": {"spread_in_%_of_r²SCAN's_distance": 0.3, "against_ZBL": "all stop the atoms closer together"}}, {"energy_eV": 3000, "distance_Å": {"r²SCAN": 0.469, "LDA": 0.4684, "PBE0": 0.4689, "ωB97M-V": 0.469, "Hartree–Fock": 0.4693, "MP2": 0.4688, "CCSD(T)": 0.4689, "ZBL": 0.4704, "Kr–C": 0.4623, "Molière": 0.4962}, "formulas'_errors_in_%_of_r²SCAN's_distance": {"ZBL": 0.3, "Kr–C": -1.4, "Molière": 5.8}, "of_the_methods_but_Hartree–Fock": {"spread_in_%_of_r²SCAN's_distance": 0.1, "against_ZBL": "all stop the atoms closer together"}}]}, "momentum_transfer_cross_section": {"about": "The classical scattering integral of 1 − cos θ over the impact area, at that energy in the centre-of-mass frame, by our own quadrature. A calculated curve counts only where it's positive, so the pair's attraction is left out. The nuclear stopping is the energy that the moving atom loses to one at rest, integrated over the impact area, and so is that area times half its loss in a head-on collision. It's for the elements' mean masses, and leaves out electronic stopping.", "values": [{"energy_eV": 100, "area_Å²": {"r²SCAN": 4.58, "LDA": 4.52, "PBE0": 4.58, "ωB97M-V": 4.59, "MP2": 4.56, "CCSD(T)": 4.59, "ZBL": 5.12, "Kr–C": 4.73, "Molière": 5.23}, "formulas'_errors_in_%_of_r²SCAN's_area": {"ZBL": 11.8, "Kr–C": 3.3, "Molière": 14.2}, "nuclear_stopping": {"Rb on Rh": {"energy_in_the_laboratory_eV": 183, "eV_Å²": {"r²SCAN": 415.0, "ZBL": 464.0}}, "Rh on Rb": {"energy_in_the_laboratory_eV": 220, "eV_Å²": {"r²SCAN": 500.0, "ZBL": 559.0}}}}, {"energy_eV": 300, "area_Å²": {"r²SCAN": 3.0, "LDA": 2.98, "PBE0": 3.0, "ωB97M-V": 3.01, "MP2": 3.0, "CCSD(T)": 3.01, "ZBL": 3.13, "Kr–C": 2.97, "Molière": 3.4}, "formulas'_errors_in_%_of_r²SCAN's_area": {"ZBL": 4.4, "Kr–C": -1.1, "Molière": 13.4}, "nuclear_stopping": {"Rb on Rh": {"energy_in_the_laboratory_eV": 549, "eV_Å²": {"r²SCAN": 817.0, "ZBL": 853.0}}, "Rh on Rb": {"energy_in_the_laboratory_eV": 661, "eV_Å²": {"r²SCAN": 984.0, "ZBL": 1030.0}}}}, {"energy_eV": 1000, "area_Å²": {"r²SCAN": 1.7, "LDA": 1.69, "PBE0": 1.7, "ωB97M-V": 1.7, "MP2": 1.7, "CCSD(T)": 1.7, "ZBL": 1.7, "Kr–C": 1.63, "Molière": 1.93}, "formulas'_errors_in_%_of_r²SCAN's_area": {"ZBL": 0.2, "Kr–C": -4.1, "Molière": 13.4}, "nuclear_stopping": {"Rb on Rh": {"energy_in_the_laboratory_eV": 1831, "eV_Å²": {"r²SCAN": 1540.0, "ZBL": 1540.0}}, "Rh on Rb": {"energy_in_the_laboratory_eV": 2204, "eV_Å²": {"r²SCAN": 1860.0, "ZBL": 1860.0}}}}, {"energy_eV": 3000, "area_Å²": {"r²SCAN": 0.885, "LDA": 0.882, "PBE0": 0.884, "ωB97M-V": 0.885, "MP2": 0.885, "CCSD(T)": 0.885, "ZBL": 0.894, "Kr–C": 0.861, "Molière": 1.01}, "formulas'_errors_in_%_of_r²SCAN's_area": {"ZBL": 1.0, "Kr–C": -2.7, "Molière": 14.5}, "nuclear_stopping": {"Rb on Rh": {"energy_in_the_laboratory_eV": 5492, "eV_Å²": {"r²SCAN": 2410.0, "ZBL": 2430.0}}, "Rh on Rb": {"energy_in_the_laboratory_eV": 6612, "eV_Å²": {"r²SCAN": 2900.0, "ZBL": 2930.0}}}}]}, "electronic_states": {"about": "In r²SCAN. The screening is the energy as a share of the bare nuclei's repulsion. The spin is the excess of electrons with one spin over those with the other, or 2S. Where S² is well over S(S + 1), the determinant mixes several spin states, and its spin needn't be the true ground state's. Other methods' spins are given where their lowest configuration's differs. A dipole is positive if the second atom's end is. The next configuration's energy is over the lowest's, and is given only where one that was run lies within 1 eV. It has to differ in its numbers of σ, π, δ or φ electrons, or of doubly filled orbitals.", "values": [{"distance_Å": 0.3, "screening": 0.126, "electrons": "30 σ, 36 π, 12 δ, 4 φ", "spin": 0, "S²": 0.0, "highest_filled_level_eV": -1.34, "dipole_D": -2.66, "starts_tried": 12}, {"distance_Å": 0.35, "screening": 0.0993, "electrons": "31 σ, 36 π, 12 δ, 3 φ", "spin": 2, "S²": 2.0, "highest_filled_level_eV": -2.31, "dipole_D": 4.76, "next_configuration_eV": 0.75, "starts_tried": 19}, {"distance_Å": 0.4, "screening": 0.0807, "electrons": "32 σ, 36 π, 12 δ, 2 φ", "spin": 0, "S²": 1.0, "highest_filled_level_eV": -1.25, "dipole_D": -0.31, "spin_in_other_methods": {"LDA": 2, "PBE0": 2, "ωB97M-V": 2, "Hartree–Fock": 2}, "next_configuration_eV": 0.76, "starts_tried": 23}, {"distance_Å": 0.45, "screening": 0.0641, "electrons": "34 σ, 36 π, 12 δ", "spin": 2, "S²": 2.0, "highest_filled_level_eV": -2.84, "dipole_D": 0.24, "next_configuration_eV": 0.84, "starts_tried": 18}, {"distance_Å": 0.5, "screening": 0.051, "electrons": "34 σ, 36 π, 12 δ", "spin": 2, "S²": 2.0, "highest_filled_level_eV": -3.13, "dipole_D": -0.05, "starts_tried": 15}, {"distance_Å": 0.6, "screening": 0.034, "electrons": "34 σ, 36 π, 12 δ", "spin": 0, "S²": 0.58, "highest_filled_level_eV": -3.26, "dipole_D": 0.71, "spin_in_other_methods": {"Hartree–Fock": 2}, "next_configuration_eV": 0.37, "starts_tried": 12}, {"distance_Å": 0.7, "screening": 0.0238, "electrons": "34 σ, 36 π, 12 δ", "spin": 0, "S²": 0.0, "highest_filled_level_eV": -3.24, "dipole_D": 1.03, "spin_in_other_methods": {"Hartree–Fock": 2}, "starts_tried": 8}, {"distance_Å": 0.8, "screening": 0.0168, "electrons": "34 σ, 36 π, 12 δ", "spin": 0, "S²": 0.0, "highest_filled_level_eV": -3.81, "dipole_D": -0.52, "starts_tried": 6}, {"distance_Å": 0.9, "screening": 0.0115, "electrons": "34 σ, 36 π, 12 δ", "spin": 0, "S²": 0.0, "highest_filled_level_eV": -4.96, "dipole_D": -0.79, "starts_tried": 5}, {"distance_Å": 1.0, "screening": 0.00781, "electrons": "34 σ, 36 π, 12 δ", "spin": 0, "S²": 0.0, "highest_filled_level_eV": -5.79, "dipole_D": 0.13, "starts_tried": 5}, {"distance_Å": 1.1, "screening": 0.0053, "electrons": "34 σ, 36 π, 12 δ", "spin": 0, "S²": 0.0, "highest_filled_level_eV": -6.36, "dipole_D": 0.84, "starts_tried": 5}, {"distance_Å": 1.2, "screening": 0.0036, "electrons": "34 σ, 36 π, 12 δ", "spin": 0, "S²": 0.0, "highest_filled_level_eV": -6.05, "dipole_D": 1.08, "starts_tried": 5}, {"distance_Å": 1.3, "screening": 0.00243, "electrons": "34 σ, 36 π, 12 δ", "spin": 0, "S²": 0.0, "highest_filled_level_eV": -5.75, "dipole_D": 0.95, "starts_tried": 5}, {"distance_Å": 1.4, "screening": 0.00162, "electrons": "34 σ, 36 π, 12 δ", "spin": 0, "S²": 0.0, "highest_filled_level_eV": -5.48, "dipole_D": 0.57, "starts_tried": 5}, {"distance_Å": 1.5, "screening": 0.00104, "electrons": "34 σ, 36 π, 12 δ", "spin": 0, "S²": 0.0, "highest_filled_level_eV": -5.06, "dipole_D": 0.03, "starts_tried": 10}, {"distance_Å": 1.6, "screening": 0.000643, "electrons": "34 σ, 36 π, 12 δ", "spin": 0, "S²": 0.0, "highest_filled_level_eV": -4.42, "dipole_D": -0.6, "starts_tried": 12}, {"distance_Å": 1.8, "screening": 0.000186, "electrons": "34 σ, 36 π, 12 δ", "spin": 0, "S²": 0.0, "highest_filled_level_eV": -3.48, "dipole_D": -1.92, "starts_tried": 14}, {"distance_Å": 2.0, "screening": 1.28e-06, "electrons": "34 σ, 36 π, 12 δ", "spin": 0, "S²": 0.0, "highest_filled_level_eV": -2.85, "dipole_D": -3.2, "spin_in_other_methods": {"Hartree–Fock": 2}, "next_configuration_eV": 0.66, "starts_tried": 14}, {"distance_Å": 2.2, "screening": -5.17e-05, "electrons": "34 σ, 36 π, 12 δ", "spin": 0, "S²": 0.31, "highest_filled_level_eV": -2.53, "dipole_D": -4.59, "spin_in_other_methods": {"Hartree–Fock": 2}, "next_configuration_eV": 0.01, "starts_tried": 19}]}, "convergence_with_the_basis": [{"distance_Å": 0.45, "r²SCAN_eV": {"double_zeta": 3439.0, "triple_zeta": 3415.3, "quadruple_zeta": 3412.4}, "triple_over_quadruple_in_%": 0.1}, {"distance_Å": 0.9, "r²SCAN_eV": {"double_zeta": 308.7, "triple_zeta": 306.9, "quadruple_zeta": 305.9}, "triple_over_quadruple_in_%": 0.3}, {"distance_Å": 1.4, "r²SCAN_eV": {"double_zeta": 28.31, "triple_zeta": 27.71, "quadruple_zeta": 27.59}, "triple_over_quadruple_in_%": 0.4}, {"distance_Å": 1.8, "r²SCAN_eV": {"double_zeta": 2.603, "triple_zeta": 2.479, "quadruple_zeta": 2.442}, "triple_over_quadruple_in_%": 1.5}], "against_VASP": {"about": "How close VASP's PAW files can come. These are other runs than those above: r²SCAN without spin and with Fermi smearing of 0.3 eV, for the pair and its atoms, so that both codes treat spin and occupations alike. The values are free energies. VASP had its PBE-made files, a cubic box of 11 Å and the stated cutoff. Its error is against PySCF with all electrons, and includes those of its frozen cores, its overlapping spheres, its cutoff and its box, and that of PySCF's basis. The box's reached 3.5% in tests with Cs, at 3 eV. VASP's error is given as a percentage only where the all-electron repulsion is over 3 eV. A null is a run that didn't converge or finish, as VASP's may not where its spheres overlap far.", "values": [{"distance_Å": 1.0, "all_electrons_eV": 187.1, "VASP_eV": {"Rb_pv and Rh at 400 eV": 108.6, "Rb_sv and Rh_pv at 400 eV": 193.6, "Rb_sv_GW and Rh_sv_GW at 900 eV": 189.7}, "error_in_%": {"Rb_pv and Rh at 400 eV": -41.9, "Rb_sv and Rh_pv at 400 eV": 3.5, "Rb_sv_GW and Rh_sv_GW at 900 eV": 1.4}}, {"distance_Å": 1.1, "all_electrons_eV": 115.3, "VASP_eV": {"Rb_pv and Rh at 400 eV": 72.97, "Rb_sv and Rh_pv at 400 eV": 131.9, "Rb_sv_GW and Rh_sv_GW at 900 eV": 126.3}, "error_in_%": {"Rb_pv and Rh at 400 eV": -36.7, "Rb_sv and Rh_pv at 400 eV": 14.4, "Rb_sv_GW and Rh_sv_GW at 900 eV": 9.5}}, {"distance_Å": 1.2, "all_electrons_eV": 71.81, "VASP_eV": {"Rb_pv and Rh at 400 eV": 49.06, "Rb_sv and Rh_pv at 400 eV": 89.9, "Rb_sv_GW and Rh_sv_GW at 900 eV": 80.32}, "error_in_%": {"Rb_pv and Rh at 400 eV": -31.7, "Rb_sv and Rh_pv at 400 eV": 25.2, "Rb_sv_GW and Rh_sv_GW at 900 eV": 11.9}}, {"distance_Å": 1.3, "all_electrons_eV": 44.77, "VASP_eV": {"Rb_pv and Rh at 400 eV": 32.98, "Rb_sv and Rh_pv at 400 eV": 58.8, "Rb_sv_GW and Rh_sv_GW at 900 eV": 49.18}, "error_in_%": {"Rb_pv and Rh at 400 eV": -26.3, "Rb_sv and Rh_pv at 400 eV": 31.3, "Rb_sv_GW and Rh_sv_GW at 900 eV": 9.9}}, {"distance_Å": 1.4, "all_electrons_eV": 27.6, "VASP_eV": {"Rb_pv and Rh at 400 eV": 21.99, "Rb_sv and Rh_pv at 400 eV": 36.62, "Rb_sv_GW and Rh_sv_GW at 900 eV": 29.18}, "error_in_%": {"Rb_pv and Rh at 400 eV": -20.3, "Rb_sv and Rh_pv at 400 eV": 32.7, "Rb_sv_GW and Rh_sv_GW at 900 eV": 5.7}}, {"distance_Å": 1.5, "all_electrons_eV": 16.58, "VASP_eV": {"Rb_pv and Rh at 400 eV": 14.36, "Rb_sv and Rh_pv at 400 eV": 21.79, "Rb_sv_GW and Rh_sv_GW at 900 eV": 16.83}, "error_in_%": {"Rb_pv and Rh at 400 eV": -13.4, "Rb_sv and Rh_pv at 400 eV": 31.4, "Rb_sv_GW and Rh_sv_GW at 900 eV": 1.5}}, {"distance_Å": 1.6, "all_electrons_eV": 9.522, "VASP_eV": {"Rb_pv and Rh at 400 eV": 9.059, "Rb_sv and Rh_pv at 400 eV": 12.37, "Rb_sv_GW and Rh_sv_GW at 900 eV": 9.401}, "error_in_%": {"Rb_pv and Rh at 400 eV": -4.9, "Rb_sv and Rh_pv at 400 eV": 29.9, "Rb_sv_GW and Rh_sv_GW at 900 eV": -1.3}}, {"distance_Å": 1.8, "all_electrons_eV": 2.308, "VASP_eV": {"Rb_pv and Rh at 400 eV": 3.017, "Rb_sv and Rh_pv at 400 eV": 3.164, "Rb_sv_GW and Rh_sv_GW at 900 eV": 2.296}}, {"distance_Å": 2.0, "all_electrons_eV": -0.284, "VASP_eV": {"Rb_pv and Rh at 400 eV": 0.42, "Rb_sv and Rh_pv at 400 eV": 0.054, "Rb_sv_GW and Rh_sv_GW at 900 eV": -0.228}}, {"distance_Å": 2.2, "all_electrons_eV": -1.078, "VASP_eV": {"Rb_pv and Rh at 400 eV": -0.603, "Rb_sv and Rh_pv at 400 eV": -0.906, "Rb_sv_GW and Rh_sv_GW at 900 eV": -1.02}}]}, "notes_on_the_results": {"doubts": ["At 2.2 Å a coupled-cluster amplitude is over 0.25, so one determinant describes the pair poorly, and MP2 and CCSD(T) are less sure there.", "At 1.5, 1.6, 1.8, 2 Å MP2 is over 1.5 eV and over 10% from CCSD(T), so its second order isn't enough there."]}, "run_times": ["a free atom's levels in PySCF, in r²SCAN and then Hartree–Fock, to choose its frozen core, 2 runs (1 atoms): 5 to 23 s each on 16 vCPUs (AMD EPYC).", "all-electron runs of a free atom in PySCF: a search of its configurations in r²SCAN, and then LDA, PBE0, ωB97M-V, Hartree–Fock, MP2 and CCSD(T), 2 runs (1 atoms): 39 to 159 s each on 16 vCPUs (AMD EPYC, Intel Xeon).", "all-electron runs of the pair at each distance in PySCF: a search of its configurations in r²SCAN, and then LDA, PBE0, ωB97M-V, Hartree–Fock, MP2 and CCSD(T) (2 atoms): 5,067 s on 32 vCPUs (AMD EPYC).", "a search of the pair's configurations, in all-electron Hartree–Fock in PySCF (2 atoms): 2,164 s on 16 vCPUs (AMD EPYC).", "all-electron runs of a free atom in PySCF, from each high-spin filling of its s and d orbitals: r²SCAN, LDA, PBE0, ωB97M-V, Hartree–Fock, MP2 and CCSD(T) (1 atoms): 159 s on 16 vCPUs (AMD EPYC).", "all-electron r²SCAN single points without spin in PySCF, of the pair and its atoms (2 atoms): 161 s on 16 vCPUs (AMD EPYC)."]}